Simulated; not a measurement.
{"formula": "Bi2NiGaO6", "space_group": "R3", "property": "refractive index and optical absorption", "method": {"name": "r²SCAN+U by independent particles, moved to HSE06's gap, without excitons, local fields, phonons or spin–orbit coupling", "program": "dft", "known_error": "We have no test on magnets, and in our tests on 54 other crystals with direct gaps over 1.2 eV, it missed the refractive index measured below the gap by 3% on average."}, "notes": ["HSE06 can hold up moments and open a false gap in a compound that is really a metal, as many with one d electron or a mixed valence are.", "The onsets share the error of HSE06's gap. In our tests on 44 magnetic insulators of 3d metals, HSE06 missed the measured gap, mostly an edge of absorption, by 0.7 eV on average, and was usually too wide.", "The remaining notes are on the crystal's structure and ground state.", "In our tests on oxides of divalent Mn or Ni, the gap in r²SCAN with a U was mostly too narrow, by up to 1.8 eV.", "r²SCAN+U can choose the wrong magnetic order, or give one to a crystal that really has none."], "caution": "Some of these results are doubtful; see the notes after them.", "structure": {"cell": {"a": 5.507, "c": 13.96}, "sites": [["Bi", "3a", 0, 0, 0], ["Bi", "3a", 0, 0, 0.4935], ["Ni", "3a", 0, 0, 0.216], ["Ga", "3a", 0, 0, 0.7169], ["O", "9b", 0.0813, 0.7203, 0.2852], ["O", "9b", 0.0963, 0.3469, 0.7818]], "relaxed_in": "r²SCAN+U (U = 2.4 eV on Ni)", "starting_structure": "a calculated one from the Alexandria database"}, "values": {"refractive_index_at_long_wavelengths": 2.71, "electronic_permittivity": 7.36, "refractive_index_at_589_nm": 2.46, "refractive_index_at_589_nm_by_polarisation": {"across c": 2.58, "along c": 2.36}, "birefringence_at_long_wavelengths": 0.402, "birefringence_at_589_nm": 0.598, "abbe_number": null, "onset_of_direct_absorption_at_1_per_μm_eV": 1.29, "onset_above_band_gap_eV": 0.27, "onset_of_direct_absorption_at_10_per_μm_eV": 1.34, "direct_absorption_at_589_nm_per_μm": 22, "efficiency_of_an_ideal_solar_cell_0.5_μm_thick_by_direct_absorption_percent": 24.2}, "ground_state": {"method": "r²SCAN+U", "program": "dft", "energy_above_hull_meV_per_atom": 91, "magnetic_order": "antiferromagnetic", "kind_of_order_is_decided_in_this_method": false}, "notes_on_the_results": {"notes": ["Every transition is moved up by 0.71 eV, which makes the least direct gap 1.28 eV, as in HSE06. The band gap in HSE06 is 1.03 eV, and without phonons nothing is absorbed between the two.", "The transition across r²SCAN+U's least direct gap is weak: its Kane energy 2|p|²/m is 0.02 eV, as a mean over polarisations (0.00 across c and 0.06 along c). No transition at that point up to 3.0 eV higher has a mean Kane energy of 1 eV. But absorption is strong just above that gap, so the transition across the least direct gap doesn't describe the edge.", "The polarisations' onsets lie close together: their spread, from where one reaches 1 per μm to where all do, is 0.02 eV.", "Up to 8 eV, the mean ε₂, smoothed, has peaks of 5.8 at 1.4 eV, 4.4 at 2.0 eV and 6.8 at 6.9 eV.", "Light of 589 nm lies above the direct gap, so the index there is the real part of a complex one, which we haven't tested and which can change fast with the wavelength. The mean index doesn't rise from 656 nm to 486, where it is 2.66 and 2.42, so it has no Abbe number.", "Sunlight (AM1.5G) offers 46.8 mA/cm² above the band gap of 1.03 eV, of which a film 500 nm thick on a mirror, with no reflection at its front, absorbs 36.0 by direct transitions. With only the radiative loss of a perfect absorber with that gap, a film's efficiency would be 24.2%. That is as uncertain as the absorption near the edge.", "The shift exceeds the gap that it corrects, so the strength of the absorption near the edge is uncertain. Where that absorption is strong, the index is uncertain too, even at long wavelengths. In a magnet one shift for all transitions is crude, and those within an ion's own shell, which colour many such crystals, are missing. Its magnetic order, with its orbitals, has less symmetry than the given structure, and so adds to any difference between polarisations. Domains, or warmth, would average that part out. If p, d or f levels of Bi form a band edge, spin–orbit coupling mixes them, which can brighten a weak or forbidden transition, though not one that parity forbids.", "The order of its spins splits polarisations that the given structure makes alike, so the spread of the onsets is unsure, and the birefringence may owe something to that order.", "The remaining notes are on the crystal's structure and ground state.", "The magnetic order is undecided, since the states that were compared may fill their orbitals differently."]}, "run_times": {"this_property": ["HSE06 single point with band energies (20 atoms, 32 k-points, bands at 7 k-points, spin-polarised): 3.8 min on 16 vCPUs (AMD EPYC).", "r²SCAN+U single point with independent-particle optics, 2 runs (20 atoms, 168 k-points, spin-polarised): 2.1 min (1 k-point for the optics, 36 empty bands) and 30 min (66 empty bands) on 16 vCPUs (AMD EPYC).", "Together these used 9.6 vCPU-hours."]}}